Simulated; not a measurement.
{"formula": "Ba2Mg6Zn3", "space_group": "P-62m", "property": "electric field gradients and quadrupole couplings", "method": {"name": "r²SCAN", "program": "dft", "known_error": "In our tests on 74 crystals, 83 quadrupole couplings of various elements lay typically 10% from the measured ones, and within 25% four times in five, though small ones can be far off."}, "notes": ["The gradients are for atoms at rest. Vzz is the tensor's principal value of largest size. A coupling is the size of eQVzz/h, for the isotope's tabulated quadrupole moment Q (Stone, IAEA, INDC(NDS)-0833, 2021). A site's number counts its element's sites in the structure's order."], "caution": "Some of these results are doubtful; see the notes after them.", "values": {"sites": {"Ba": {"Vzz_1e21_V_per_m2": -0.85, "asymmetry": 0.0, "isotope": "137Ba", "quadrupole_coupling_size_MHz": 4.84, "highest_NQR_line_MHz": 2.42}, "Mg1": {"Vzz_1e21_V_per_m2": 0.49, "asymmetry": 0.18, "isotope": "25Mg", "quadrupole_coupling_size_MHz": 2.36, "highest_NQR_line_MHz": 0.704}, "Mg2": {"Vzz_1e21_V_per_m2": -0.84, "asymmetry": 0.36, "isotope": "25Mg", "quadrupole_coupling_size_MHz": 4.03, "highest_NQR_line_MHz": 1.18}, "Zn": {"Vzz_1e21_V_per_m2": 1.1, "asymmetry": 0.03, "Vzz_axis": "at right angles to c", "isotope": "67Zn", "quadrupole_coupling_size_MHz": 3.23, "highest_NQR_line_MHz": 0.969}}}, "structure": {"cell": {"a": 8.699, "c": 4.64}, "sites": [["Ba", "2c", "1/3", "2/3", 0], ["Mg", "3f", 0.2009, 0, 0], ["Mg", "3g", 0.716, 0, 0.5], ["Zn", "3g", 0.3764, 0, 0.5]], "relaxed_in": "r²SCAN", "starting_structure": "a calculated one from the Alexandria database"}, "ground_state": {"method": "r²SCAN", "program": "dft", "energy_above_hull_meV_per_atom": 84, "magnetic_order": "none"}, "notes_on_the_results": {"notes": ["At Zn, a coarser mesh of k-points changes the gradient by 18%.", "Among the atoms of Zn, Vzz lies along 3 different directions.", "At Ba, Mg1 and Mg2, a coarser mesh of k-points may change the gradient by up to a quarter, or by 0.04 × 10²¹ V/m² where it is small."]}, "run_times": {"this_property": ["r²SCAN single point with electric field gradients (11 atoms, 896 k-points): 17 s on 16 vCPUs (AMD EPYC).", "r²SCAN single point with electric field gradients (11 atoms, 396 k-points): 32 s on 4 vCPUs (AMD EPYC).", "Together these used 6.7 vCPU-minutes."]}}